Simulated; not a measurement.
{"formula": "ZnGa2Al", "space_group": "P4/mmm", "property": "optical response and colour of a metal", "method": {"name": "r²SCAN", "program": "dft", "known_error": "In our tests on 21 metals, its reflectance near 633 nm missed the measured one by 4 percentage points in the median, but by 19 to 28 in copper, TiN and AuAl₂, and in an earlier test by 38 in VN."}, "notes": ["The spectrum is that of independent particles, without local fields or spin–orbit coupling. The free electrons' damping isn't calculated, but taken as 0.1 eV. The transitions between bands are smeared by 0.1 eV, and their lifetimes, which would smooth peaks and dips, are left out.", "A reflectance is a flat surface's at normal incidence, and the colour is that of its mirror reflection in daylight. They and ε are means over polarisations. The film is free-standing and has that mean ε, and the sunlight is AM1.5G. The sphere is far smaller than the wavelength, and a value for a range is a mean over photon energy.", "The lowest plasmon is taken as the first energy at which ε₁ rises through zero with an ε₂ under 2, or under 5 if that zero is sharp. The strongest peak of energy loss can lie far higher. Over 8 eV ε₁ often grazes zero, so the plasmon can be many eV wide, and another zero could have counted. Its energy hasn't been tested against measurement."], "structure": {"cell": {"a": 4.067, "c": 3.936}, "sites": [["Zn", "1a", 0, 0, 0], ["Ga", "2e", 0, 0.5, 0.5], ["Al", "1c", 0.5, 0.5, 0]], "relaxed_in": "r²SCAN", "starting_structure": "a calculated one from the Alexandria database"}, "values": {"unscreened_plasma_energy_of_free_electrons_eV": 11.94, "least_unscreened_plasma_energy_over_polarisations_eV": 11.52, "polarisation_of_plasmon_and_onset": "none, as they are those of the mean ε", "lowest_plasmon_eV": 14.27, "interband_onset_eV": null, "reflectance_percent": {"450 nm": 92, "550 nm": 92, "633 nm": 91, "650 nm": 90}, "permittivity_at_633_nm": {"ε1": -60, "ε2": 27}, "interband_ε2": {"0.5 eV": 126, "0.75 eV": 62, "1 eV": 66, "1.25 eV": 53, "1.5 eV": 37, "2 eV": 23, "3 eV": 5.7, "5 eV": 1.0}, "plasmonic_quality_−ε1/ε2_at_633_nm": 2.2, "colour_CIELAB": {"L*": 97, "a*": -1, "b*": 0, "C*": 1}, "sunlight_absorbed_by_an_opaque_piece_percent": 9, "daylight_through_a_10_nm_film_percent": 8, "width_of_hyperbolic_range_eV": 0.0, "absorption_of_a_small_sphere_in_water_um2_per_um3": {"400 to 700 nm": 2.2, "700 to 1350 nm": 0.84}, "mean_interband_ε2_from_800_to_2500_nm": 65}, "ground_state": {"method": "r²SCAN", "program": "dft", "energy_above_hull_meV_per_atom": 108, "magnetic_order": "none"}, "notes_on_the_results": {"notes": ["The free electrons' plasma energy is 11.94 eV (12.1 across c and 11.5 along c). With the transitions between bands, the lowest plasmon lies at 14.27 eV, where the mean ε₁ rises through zero and ε₂, with the free electrons' part, is 0.21.", "Up to 8 eV, the mean ε₂ of the transitions between bands has a local peak of 130 at 0.5 eV. It is already over 1 at 0.3 eV, the lowest energy that is looked at, so no onset is given. A clear window, in which it stays under 1 just above the plasmon, is looked for only where the plasmon lies under 5 eV.", "At 633 nm, depending on the polarisation, it reflects 93% across c and 86% along c, a contrast of 8 points by the unrounded values.", "The absorption of a small sphere of it in water has no strong, clear peak between 0.5 and 5 eV, but rises to 21 μm² per μm³ by 5 eV. The sphere's plasmon needs ε₁ near −3.5 and a small ε₂."]}, "run_times": {"this_property": ["r²SCAN single point with independent-particle optics (4 atoms, 896 k-points, 448-point k-mesh for the optics, 44 bands, k·p interpolation between the k-points): 48 s on 4 vCPUs (Intel Xeon)."]}}